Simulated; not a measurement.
{"material": "amorphous Hf₀.₆La₀.₄O₁.₈ on 4H-SiC", "family": "amorphous insulators on GaN and silicon carbide", "design": {"channel": "4H-SiC", "host": "Hf", "guest": "La", "share": 0.4, "nitrogen": 0}, "what": "one periodic stack of amorphous Hf₀.₆La₀.₄O₁.₈ and 4H-SiC(0001), with two interfaces", "formula": "Hf18La12C120H24O66Si120", "method": "Quenched from the melt with the learned potential PET-MAD, and partly relaxed in r²SCAN with the channel's inner planes held. The barriers use this stack's line-up, HSE06 edges for the channel, and dielectric-dependent PBE0 edges for the vibrating glass. The channel is two mirrored halves, whose backs are capped with hydrogen and face each other across a gap.", "check_against_measurements": {"summary": "Barriers for holes were compared with 18 photoemission values from three groups, mostly of simple oxides on GaN. A change of insulator within one group's values was 0.63 eV off, against 1.03 eV for predicting no change, but among the metal oxides alone it was hardly better than predicting no change. Barriers for electrons failed the same check (1.6 eV off, no better than no change), and oxynitrides, the interface's own dipole and the other properties are unchecked.", "properties": {"barrier for holes": {"bar": "missed, with an error in a change of 0.63 eV, where 0.5 was allowed and predicting no change gives 1.03", "least_change_taken_as_resolved": "0.65 eV"}}, "failed": {"barrier for electrons": "an error in a change of 1.63 eV, against a bar of 0.50 and 1.60 for predicting no change"}}, "known_limit": "Against 12 measured cases on GaN and SiC, ten of this method's conduction edges were within about 0.8 eV, as often high as low. MgO's was about 3 eV too low, and that of an oxide of Al and Ti 1.5 eV too high. So a change in the barrier for electrons between insulators was no better than predicting none.", "caveats": ["By our own rule, a cell is partly crystallised if its cations' strongest Bragg peak is over half a perfect crystal's. Glassy ones have 0.15 to 0.4 of it, and some lie between.", "The hybrid's gaps of these glasses can miss those of real films by about 2 eV either way. Silica's is 9.9 eV against a measured 8.9 (Afanas'ev and Stesmans, 2000), and MgO's barriers on GaN are 2.3 eV for holes and 0.1 for electrons, against a measured 1.2 and 2.8 (Supardan and colleagues, 2019)."], "against_photoemission": "This very pair wasn't compared. In the check's HfO₂ on 4H-SiC, the insulator's conduction edge over the channel's valence edge is 0.23 eV above one group's measured value, and the barrier for holes is 0.57 eV above one group's measured value. This design may miss by another amount.", "quench_ps": 13.8, "partly_crystallised": false, "strongest_bragg_peak_of_the_cations": 0.45, "barriers_ev": {"electrons": 0.793, "holes": 1.901}, "r2scan_gap_at_one_k_point_ev": 3.078, "largest_force_left_ev_angstrom": 0.043, "structure_from_learned_potential": {"lattice_angstrom": [[9.228, 5.328, 0.0], [-9.228, 5.328, 0.0], [0.0, 0.0, 43.003]], "sites_fractional": [["Si", 0.9975, 0.4984, 0.6391], ["Si", 0.1652, 0.8349, 0.6387], ["Si", 0.001, 0.001, 0.6376], ["Si", 0.1692, 0.3358, 0.6378], ["Si", 0.3393, 0.6726, 0.6392], ["Si", 0.3378, 0.1691, 0.6385], ["Si", 0.5021, 0.501, 0.6356], ["Si", 0.6683, 0.8359, 0.6375], ["Si", 0.5003, 0.0039, 0.6377], ["Si", 0.6692, 0.3366, 0.6352], ["Si", 0.834, 0.6694, 0.6348], ["Si", 0.837, 0.1686, 0.6363], ["C", 0.1671, 0.6672, 0.6252], ["C", 0.3324, 0.0005, 0.6235], ["C", 0.1692, 0.1683, 0.6238], ["C", 0.3353, 0.5034, 0.6235], ["C", 0.5022, 0.8374, 0.623], ["C", 0.5011, 0.334, 0.622], ["C", 0.6668, 0.6689, 0.6221], ["C", 0.8355, 0.001, 0.6227], ["C", 0.6686, 0.1685, 0.6227], ["C", 0.836, 0.5027, 0.622], ["C", 0.0017, 0.8357, 0.6224], ["C", 0.0031, 0.3363, 0.6229], ["Si", 0.1667, 0.6667, 0.5798], ["Si", 0.3328, 0.9998, 0.5791], ["Si", 0.167, 0.1668, 0.5792], ["Si", 0.3333, 0.5008, 0.579], ["Si", 0.5001, 0.8339, 0.579], ["Si", 0.4997, 0.333, 0.5783], ["Si", 0.6664, 0.6672, 0.5783], ["Si", 0.8336, 0.0, 0.5787], ["Si", 0.6667, 0.1665, 0.5786], ["Si", 0.8343, 0.5004, 0.5783], ["Si", 0.0008, 0.8341, 0.5785], ["Si", 0.0008, 0.3342, 0.5788], ["C", 0.1667, 0.5, 0.5642], ["C", 0.3333, 0.8333, 0.5642], ["C", 0.1667, 1.0, 0.5642], ["C", 0.3333, 0.3333, 0.5642], ["C", 0.5, 0.6667, 0.5642], ["C", 0.5, 0.1667, 0.5642], ["C", 0.6667, 0.5, 0.5642], ["C", 0.8333, 0.8333, 0.5642], ["C", 0.6667, 1.0, 0.5642], ["C", 0.8333, 0.3333, 0.5642], ["C", 0.0, 0.6667, 0.5642], ["C", 0.0, 0.1667, 0.5642], ["Si", 0.1667, 0.5, 0.5202], ["Si", 0.3333, 0.8333, 0.5202], ["Si", 0.1667, 1.0, 0.5202], ["Si", 0.3333, 0.3333, 0.5202], ["Si", 0.5, 0.6667, 0.5202], ["Si", 0.5, 0.1667, 0.5202], ["Si", 0.6667, 0.5, 0.5202], ["Si", 0.8333, 0.8333, 0.5202], ["Si", 0.6667, 1.0, 0.5202], ["Si", 0.8333, 0.3333, 0.5202], ["Si", 0.0, 0.6667, 0.5202], ["Si", 0.0, 0.1667, 0.5202], ["C", 0.1667, 0.6667, 0.5055], ["C", 0.3333, 0.0, 0.5055], ["C", 0.1667, 0.1667, 0.5055], ["C", 0.3333, 0.5, 0.5055], ["C", 0.5, 0.8333, 0.5055], ["C", 0.5, 0.3333, 0.5055], ["C", 0.6667, 0.6667, 0.5055], ["C", 0.8333, 0.0, 0.5055], ["C", 0.6667, 0.1667, 0.5055], ["C", 0.8333, 0.5, 0.5055], ["C", 0.0, 0.8333, 0.5055], ["C", 0.0, 0.3333, 0.5055], ["Si", 0.1667, 0.6667, 0.4616], ["Si", 0.3333, 0.0, 0.4616], ["Si", 0.1667, 0.1667, 0.4616], ["Si", 0.3333, 0.5, 0.4616], ["Si", 0.5, 0.8333, 0.4616], ["Si", 0.5, 0.3333, 0.4616], ["Si", 0.6667, 0.6667, 0.4616], ["Si", 0.8333, 0.0, 0.4616], ["Si", 0.6667, 0.1667, 0.4616], ["Si", 0.8333, 0.5, 0.4616], ["Si", 0.0, 0.8333, 0.4616], ["Si", 0.0, 0.3333, 0.4616], ["C", 1.0, 0.5, 0.4471], ["C", 0.1667, 0.8333, 0.4471], ["C", 0.0, 0.0, 0.4471], ["C", 0.1667, 0.3333, 0.4471], ["C", 0.3333, 0.6667, 0.4471], ["C", 0.3333, 0.1667, 0.4471], ["C", 0.5, 0.5, 0.4471], ["C", 0.6667, 0.8333, 0.4471], ["C", 0.5, 1.0, 0.4471], ["C", 0.6667, 0.3333, 0.4471], ["C", 0.8333, 0.6667, 0.4471], ["C", 0.8333, 0.1667, 0.4471], ["Si", 1.0, 0.5, 0.4031], ["Si", 0.1667, 0.8333, 0.4031], ["Si", 0.0, 0.0, 0.4031], ["Si", 0.1667, 0.3333, 0.4031], ["Si", 0.3333, 0.6667, 0.4031], ["Si", 0.3333, 0.1667, 0.4031], ["Si", 0.5, 0.5, 0.4031], ["Si", 0.6667, 0.8333, 0.4031], ["Si", 0.5, 1.0, 0.4031], ["Si", 0.6667, 0.3333, 0.4031], ["Si", 0.8333, 0.6667, 0.4031], ["Si", 0.8333, 0.1667, 0.4031], ["C", 0.1667, 0.6667, 0.3884], ["C", 0.3333, 0.0, 0.3884], ["C", 0.1667, 0.1667, 0.3884], ["C", 0.3333, 0.5, 0.3884], ["C", 0.5, 0.8333, 0.3884], ["C", 0.5, 0.3333, 0.3884], ["C", 0.6667, 0.6667, 0.3884], ["C", 0.8333, 0.0, 0.3884], ["C", 0.6667, 0.1667, 0.3884], ["C", 0.8333, 0.5, 0.3884], ["C", 0.0, 0.8333, 0.3884], ["C", 0.0, 0.3333, 0.3884], ["H", 0.1667, 0.6667, 0.3635], ["H", 0.3333, 0.0, 0.3635], ["H", 0.1667, 0.1667, 0.3635], ["H", 0.3333, 0.5, 0.3635], ["H", 0.5, 0.8333, 0.3635], ["H", 0.5, 0.3333, 0.3635], ["H", 0.6667, 0.6667, 0.3635], ["H", 0.8333, 0.0, 0.3635], ["H", 0.6667, 0.1667, 0.3635], ["H", 0.8333, 0.5, 0.3635], ["H", 0.0, 0.8333, 0.3635], ["H", 0.0, 0.3333, 0.3635], ["Si", 0.9987, 0.5025, 0.0006], ["Si", 0.1612, 0.8316, 0.0004], ["Si", 0.9998, 0.0018, 0.9995], ["Si", 0.1639, 0.3355, 0.0007], ["Si", 0.3326, 0.6668, 0.9993], ["Si", 0.3316, 0.1682, 0.0008], ["Si", 0.4966, 0.4983, 0.9998], ["Si", 0.666, 0.834, 0.9999], ["Si", 0.496, 0.9985, 0.0007], ["Si", 0.6637, 0.3354, 0.9981], ["Si", 0.83, 0.6646, 1.0], ["Si", 0.8355, 0.1715, 0.9994], ["C", 0.167, 0.6682, 0.0143], ["C", 0.3301, 0.0002, 0.0146], ["C", 0.1653, 0.1683, 0.0145], ["C", 0.3316, 0.5004, 0.0144], ["C", 0.4993, 0.8335, 0.0143], ["C", 0.4982, 0.3336, 0.0144], ["C", 0.6633, 0.6663, 0.0142], ["C", 0.8325, 0.0016, 0.0134], ["C", 0.6653, 0.1677, 0.0131], ["C", 0.8304, 0.4988, 0.0144], ["C", 0.9966, 0.8338, 0.0145], ["C", 0.999, 0.3353, 0.0152], ["Si", 0.1669, 0.667, 0.0584], ["Si", 0.3327, 0.0001, 0.0587], ["Si", 0.1664, 0.1669, 0.0586], ["Si", 0.3331, 0.5001, 0.0585], ["Si", 0.4999, 0.8332, 0.0585], ["Si", 0.5, 0.3336, 0.0585], ["Si", 0.666, 0.6666, 0.0584], ["Si", 0.8331, 0.0002, 0.0582], ["Si", 0.6667, 0.1673, 0.058], ["Si", 0.8325, 0.4994, 0.0583], ["Si", 0.9993, 0.8334, 0.0585], ["Si", 0.9997, 0.3336, 0.0588], ["C", 0.1667, 0.5, 0.0731], ["C", 0.3333, 0.8333, 0.0731], ["C", 0.1667, 1.0, 0.0731], ["C", 0.3333, 0.3333, 0.0731], ["C", 0.5, 0.6667, 0.0731], ["C", 0.5, 0.1667, 0.0731], ["C", 0.6667, 0.5, 0.0731], ["C", 0.8333, 0.8333, 0.0731], ["C", 0.6667, 1.0, 0.0731], ["C", 0.8333, 0.3333, 0.0731], ["C", 0.0, 0.6667, 0.0731], ["C", 0.0, 0.1667, 0.0731], ["Si", 0.1667, 0.5, 0.1171], ["Si", 0.3333, 0.8333, 0.1171], ["Si", 0.1667, 1.0, 0.1171], ["Si", 0.3333, 0.3333, 0.1171], ["Si", 0.5, 0.6667, 0.1171], ["Si", 0.5, 0.1667, 0.1171], ["Si", 0.6667, 0.5, 0.1171], ["Si", 0.8333, 0.8333, 0.1171], ["Si", 0.6667, 1.0, 0.1171], ["Si", 0.8333, 0.3333, 0.1171], ["Si", 0.0, 0.6667, 0.1171], ["Si", 0.0, 0.1667, 0.1171], ["C", 0.1667, 0.6667, 0.1318], ["C", 0.3333, 0.0, 0.1318], ["C", 0.1667, 0.1667, 0.1318], ["C", 0.3333, 0.5, 0.1318], ["C", 0.5, 0.8333, 0.1318], ["C", 0.5, 0.3333, 0.1318], ["C", 0.6667, 0.6667, 0.1318], ["C", 0.8333, 0.0, 0.1318], ["C", 0.6667, 0.1667, 0.1318], ["C", 0.8333, 0.5, 0.1318], ["C", 0.0, 0.8333, 0.1318], ["C", 0.0, 0.3333, 0.1318], ["Si", 0.1667, 0.6667, 0.1757], ["Si", 0.3333, 0.0, 0.1757], ["Si", 0.1667, 0.1667, 0.1757], ["Si", 0.3333, 0.5, 0.1757], ["Si", 0.5, 0.8333, 0.1757], ["Si", 0.5, 0.3333, 0.1757], ["Si", 0.6667, 0.6667, 0.1757], ["Si", 0.8333, 0.0, 0.1757], ["Si", 0.6667, 0.1667, 0.1757], ["Si", 0.8333, 0.5, 0.1757], ["Si", 0.0, 0.8333, 0.1757], ["Si", 0.0, 0.3333, 0.1757], ["C", 1.0, 0.5, 0.1902], ["C", 0.1667, 0.8333, 0.1902], ["C", 0.0, 0.0, 0.1902], ["C", 0.1667, 0.3333, 0.1902], ["C", 0.3333, 0.6667, 0.1902], ["C", 0.3333, 0.1667, 0.1902], ["C", 0.5, 0.5, 0.1902], ["C", 0.6667, 0.8333, 0.1902], ["C", 0.5, 1.0, 0.1902], ["C", 0.6667, 0.3333, 0.1902], ["C", 0.8333, 0.6667, 0.1902], ["C", 0.8333, 0.1667, 0.1902], ["Si", 1.0, 0.5, 0.2342], ["Si", 0.1667, 0.8333, 0.2342], ["Si", 0.0, 0.0, 0.2342], ["Si", 0.1667, 0.3333, 0.2342], ["Si", 0.3333, 0.6667, 0.2342], ["Si", 0.3333, 0.1667, 0.2342], ["Si", 0.5, 0.5, 0.2342], ["Si", 0.6667, 0.8333, 0.2342], ["Si", 0.5, 1.0, 0.2342], ["Si", 0.6667, 0.3333, 0.2342], ["Si", 0.8333, 0.6667, 0.2342], ["Si", 0.8333, 0.1667, 0.2342], ["C", 0.1667, 0.6667, 0.2489], ["C", 0.3333, 0.0, 0.2489], ["C", 0.1667, 0.1667, 0.2489], ["C", 0.3333, 0.5, 0.2489], ["C", 0.5, 0.8333, 0.2489], ["C", 0.5, 0.3333, 0.2489], ["C", 0.6667, 0.6667, 0.2489], ["C", 0.8333, 0.0, 0.2489], ["C", 0.6667, 0.1667, 0.2489], ["C", 0.8333, 0.5, 0.2489], ["C", 0.0, 0.8333, 0.2489], ["C", 0.0, 0.3333, 0.2489], ["H", 0.1667, 0.6667, 0.2737], ["H", 0.3333, 0.0, 0.2737], ["H", 0.1667, 0.1667, 0.2737], ["H", 0.3333, 0.5, 0.2737], ["H", 0.5, 0.8333, 0.2737], ["H", 0.5, 0.3333, 0.2737], ["H", 0.6667, 0.6667, 0.2737], ["H", 0.8333, 0.0, 0.2737], ["H", 0.6667, 0.1667, 0.2737], ["H", 0.8333, 0.5, 0.2737], ["H", 0.0, 0.8333, 0.2737], ["H", 0.0, 0.3333, 0.2737], ["La", 0.7927, 0.3403, 0.8536], ["O", 0.1777, 0.8595, 0.8394], ["Hf", 0.5364, 0.3688, 0.925], ["O", 0.9789, 0.2809, 0.8353], ["O", 0.981, 0.4843, 0.6776], ["O", 0.1593, 0.519, 0.9027], ["Hf", 0.5541, 0.886, 0.7062], ["O", 0.0862, 0.2131, 0.7723], ["O", 0.489, 0.0383, 0.8337], ["O", 0.9537, 0.353, 0.7377], ["O", 0.781, 0.3107, 0.7974], ["O", 0.4498, 0.5158, 0.8382], ["O", 0.7082, 0.0628, 0.8701], ["O", 0.0304, 0.2088, 0.9038], ["O", 0.3309, 0.8839, 0.8971], ["Hf", 0.678, 0.5068, 0.7033], ["O", 0.9965, 0.7163, 0.8886], ["O", 0.3618, 0.7889, 0.786], ["O", 0.5265, 0.4818, 0.734], ["O", 0.3531, 0.176, 0.6766], ["La", 0.3389, 0.1011, 0.8631], ["O", 0.3274, 0.1674, 0.9616], ["O", 0.6671, 0.839, 0.6755], ["O", 0.0089, 0.013, 0.9611], ["O", 0.6842, 0.0873, 0.7248], ["La", 0.2172, 0.3931, 0.8589], ["O", 0.5953, 0.8238, 0.7489], ["Hf", 0.3155, 0.9828, 0.9355], ["O", 0.4087, 0.1074, 0.7549], ["O", 0.1436, 0.8986, 0.7343], ["Hf", 0.6285, 0.5742, 0.8614], ["O", 0.1544, 0.3317, 0.9619], ["O", 0.597, 0.3818, 0.8779], ["O", 0.629, 0.8558, 0.8205], ["O", 0.6488, 0.3373, 0.9602], ["O", 0.8255, 0.6613, 0.9626], ["Hf", 0.1669, 0.6895, 0.8819], ["O", 0.9085, 0.9278, 0.7395], ["La", 0.1691, 0.6228, 0.7154], ["O", 0.6173, 0.5918, 0.9096], ["O", 0.3477, 0.6658, 0.9612], ["O", 0.9414, 0.9004, 0.8089], ["O", 0.8295, 0.6724, 0.6731], ["O", 0.2812, 0.4983, 0.7322], ["O", 0.1772, 0.3368, 0.6762], ["O", 0.235, 0.1857, 0.7268], ["O", 0.6793, 0.3491, 0.6736], ["O", 0.338, 0.3252, 0.9068], ["Hf", 0.5068, 0.6777, 0.9346], ["O", 0.1855, 0.1676, 0.8399], ["O", 0.8508, 0.645, 0.7295], ["La", 0.9009, 0.805, 0.923], ["O", 0.0273, 0.5701, 0.8463], ["O", 0.7675, 0.5475, 0.8339], ["Hf", 0.7924, 0.2869, 0.7062], ["O", 0.3547, 0.6872, 0.6773], ["La", 0.7649, 0.5104, 0.7774], ["Hf", 0.3338, 0.0292, 0.7129], ["O", 0.1672, 0.0157, 0.9098], ["Hf", 0.9675, 0.3001, 0.7875], ["O", 0.4801, 0.9887, 0.9624], ["Hf", 0.0045, 0.3701, 0.9317], ["La", 0.6675, 0.0811, 0.9229], ["Hf", 0.1814, 0.6866, 0.8099], ["O", 0.5356, 0.8001, 0.8979], ["Hf", 0.9561, 0.7435, 0.8388], ["O", 0.8331, 0.321, 0.9066], ["O", 0.5085, 0.493, 0.6741], ["Hf", 0.52, 0.8831, 0.8535], ["O", 0.85, 0.1872, 0.9611], ["O", 0.4976, 0.0108, 0.676], ["O", 0.8126, 0.0751, 0.7875], ["O", 0.0033, 0.5029, 0.9629], ["O", 0.1524, 0.8385, 0.6775], ["O", 0.8121, 0.7849, 0.865], ["La", 0.8981, 0.0409, 0.8471], ["La", 0.4291, 0.6024, 0.7794], ["La", 0.5597, 0.0331, 0.779], ["O", 0.4846, 0.1587, 0.9127], ["Hf", 0.1629, 0.1822, 0.9318], ["La", 0.1732, 0.0638, 0.7791], ["La", 0.0015, 0.1602, 0.7176], ["O", 0.005, 0.6878, 0.7933], ["O", 0.1579, 0.8349, 0.9622], ["O", 0.3126, 0.6956, 0.8489], ["O", 0.3697, 0.8615, 0.7243], ["O", 0.6682, 0.6602, 0.7864], ["O", 0.8466, 0.1764, 0.6742], ["Hf", 0.3439, 0.3819, 0.7081], ["O", 0.4916, 0.4949, 0.9611], ["O", 0.9956, 0.992, 0.6762], ["Hf", 0.9735, 0.83, 0.7065], ["O", 0.157, 0.4978, 0.7945], ["Hf", 0.7741, 0.8712, 0.7776], ["O", 0.6896, 0.3612, 0.7314], ["O", 0.6628, 0.8309, 0.9604]]}, "structure_after_r2scan": {"lattice_angstrom": [[9.228, 5.328, 0.0], [-9.228, 5.328, 0.0], [0.0, 0.0, 43.003]], "sites_fractional": [["Si", 0.9979, 0.4972, 0.6389], ["Si", 0.1656, 0.8338, 0.6384], ["Si", 0.0003, 0.9989, 0.6377], ["Si", 0.1684, 0.3332, 0.6379], ["Si", 0.339, 0.6709, 0.639], ["Si", 0.3381, 0.1679, 0.6383], ["Si", 0.5017, 0.4995, 0.6359], ["Si", 0.6682, 0.8346, 0.6372], ["Si", 0.5002, 0.0024, 0.6378], ["Si", 0.6694, 0.3355, 0.6353], ["Si", 0.8332, 0.6677, 0.635], ["Si", 0.8371, 0.1672, 0.6363], ["C", 0.1673, 0.6662, 0.625], ["C", 0.3328, 0.9996, 0.6234], ["C", 0.1688, 0.1663, 0.6238], ["C", 0.3348, 0.5015, 0.6235], ["C", 0.502, 0.8362, 0.623], ["C", 0.5015, 0.3332, 0.622], ["C", 0.6663, 0.6674, 0.6221], ["C", 0.8354, 0.0, 0.6226], ["C", 0.6685, 0.1673, 0.6228], ["C", 0.836, 0.5017, 0.622], ["C", 0.0012, 0.834, 0.6225], ["C", 0.003, 0.3348, 0.6229], ["Si", 0.1666, 0.6664, 0.5798], ["Si", 0.3329, 0.9996, 0.5792], ["Si", 0.1669, 0.1663, 0.5793], ["Si", 0.3333, 0.5004, 0.5791], ["Si", 0.5001, 0.8338, 0.5791], ["Si", 0.4998, 0.3329, 0.5784], ["Si", 0.6662, 0.6668, 0.5784], ["Si", 0.8337, 0.9999, 0.5788], ["Si", 0.6667, 0.1663, 0.5787], ["Si", 0.8343, 0.5003, 0.5784], ["Si", 0.0006, 0.8337, 0.5786], ["Si", 0.0009, 0.334, 0.579], ["C", 0.1667, 0.5, 0.5642], ["C", 0.3333, 0.8333, 0.5642], ["C", 0.1667, 1.0, 0.5642], ["C", 0.3333, 0.3333, 0.5642], ["C", 0.5, 0.6667, 0.5642], ["C", 0.5, 0.1667, 0.5642], ["C", 0.6667, 0.5, 0.5642], ["C", 0.8333, 0.8333, 0.5642], ["C", 0.6667, 1.0, 0.5642], ["C", 0.8333, 0.3333, 0.5642], ["C", 0.0, 0.6667, 0.5642], ["C", 0.0, 0.1667, 0.5642], ["Si", 0.1667, 0.5, 0.5202], ["Si", 0.3333, 0.8333, 0.5202], ["Si", 0.1667, 1.0, 0.5202], ["Si", 0.3333, 0.3333, 0.5202], ["Si", 0.5, 0.6667, 0.5202], ["Si", 0.5, 0.1667, 0.5202], ["Si", 0.6667, 0.5, 0.5202], ["Si", 0.8333, 0.8333, 0.5202], ["Si", 0.6667, 1.0, 0.5202], ["Si", 0.8333, 0.3333, 0.5202], ["Si", 0.0, 0.6667, 0.5202], ["Si", 0.0, 0.1667, 0.5202], ["C", 0.1667, 0.6667, 0.5055], ["C", 0.3333, 0.0, 0.5055], ["C", 0.1667, 0.1667, 0.5055], ["C", 0.3333, 0.5, 0.5055], ["C", 0.5, 0.8333, 0.5055], ["C", 0.5, 0.3333, 0.5055], ["C", 0.6667, 0.6667, 0.5055], ["C", 0.8333, 0.0, 0.5055], ["C", 0.6667, 0.1667, 0.5055], ["C", 0.8333, 0.5, 0.5055], ["C", 0.0, 0.8333, 0.5055], ["C", 0.0, 0.3333, 0.5055], ["Si", 0.1667, 0.6667, 0.4616], ["Si", 0.3333, 0.0, 0.4616], ["Si", 0.1667, 0.1667, 0.4616], ["Si", 0.3333, 0.5, 0.4616], ["Si", 0.5, 0.8333, 0.4616], ["Si", 0.5, 0.3333, 0.4616], ["Si", 0.6667, 0.6667, 0.4616], ["Si", 0.8333, 0.0, 0.4616], ["Si", 0.6667, 0.1667, 0.4616], ["Si", 0.8333, 0.5, 0.4616], ["Si", 0.0, 0.8333, 0.4616], ["Si", 0.0, 0.3333, 0.4616], ["C", 1.0, 0.5, 0.4471], ["C", 0.1667, 0.8333, 0.4471], ["C", 0.0, 0.0, 0.4471], ["C", 0.1667, 0.3333, 0.4471], ["C", 0.3333, 0.6667, 0.4471], ["C", 0.3333, 0.1667, 0.4471], ["C", 0.5, 0.5, 0.4471], ["C", 0.6667, 0.8333, 0.4471], ["C", 0.5, 1.0, 0.4471], ["C", 0.6667, 0.3333, 0.4471], ["C", 0.8333, 0.6667, 0.4471], ["C", 0.8333, 0.1667, 0.4471], ["Si", 1.0, 0.5, 0.4031], ["Si", 0.1667, 0.8333, 0.4031], ["Si", 0.0, 0.0, 0.4031], ["Si", 0.1667, 0.3333, 0.4031], ["Si", 0.3333, 0.6667, 0.4031], ["Si", 0.3333, 0.1667, 0.4031], ["Si", 0.5, 0.5, 0.4031], ["Si", 0.6667, 0.8333, 0.4031], ["Si", 0.5, 1.0, 0.4031], ["Si", 0.6667, 0.3333, 0.4031], ["Si", 0.8333, 0.6667, 0.4031], ["Si", 0.8333, 0.1667, 0.4031], ["C", 0.1667, 0.6667, 0.3884], ["C", 0.3333, 0.0, 0.3884], ["C", 0.1667, 0.1667, 0.3884], ["C", 0.3333, 0.5, 0.3884], ["C", 0.5, 0.8333, 0.3884], ["C", 0.5, 0.3333, 0.3884], ["C", 0.6667, 0.6667, 0.3884], ["C", 0.8333, 0.0, 0.3884], ["C", 0.6667, 0.1667, 0.3884], ["C", 0.8333, 0.5, 0.3884], ["C", 0.0, 0.8333, 0.3884], ["C", 0.0, 0.3333, 0.3884], ["H", 0.1667, 0.6667, 0.3635], ["H", 0.3333, 0.0, 0.3635], ["H", 0.1667, 0.1667, 0.3635], ["H", 0.3333, 0.5, 0.3635], ["H", 0.5, 0.8333, 0.3635], ["H", 0.5, 0.3333, 0.3635], ["H", 0.6667, 0.6667, 0.3635], ["H", 0.8333, 0.0, 0.3635], ["H", 0.6667, 0.1667, 0.3635], ["H", 0.8333, 0.5, 0.3635], ["H", 0.0, 0.8333, 0.3635], ["H", 0.0, 0.3333, 0.3635], ["Si", 0.9988, 0.5004, 0.0003], ["Si", 0.1607, 0.8293, 0.0004], ["Si", 0.9992, 0.9993, 0.9994], ["Si", 0.1636, 0.333, 0.0007], ["Si", 0.3332, 0.6651, 0.9993], ["Si", 0.332, 0.1666, 0.0007], ["Si", 0.4965, 0.4962, 0.9999], ["Si", 0.6659, 0.8322, 0.9997], ["Si", 0.4963, 0.9969, 0.0009], ["Si", 0.6638, 0.3334, 0.9983], ["Si", 0.8297, 0.6626, 0.0002], ["Si", 0.835, 0.1692, 0.9996], ["C", 0.167, 0.6664, 0.0142], ["C", 0.3299, 0.9985, 0.0146], ["C", 0.1652, 0.1663, 0.0144], ["C", 0.3313, 0.4984, 0.0144], ["C", 0.4995, 0.8321, 0.0144], ["C", 0.4983, 0.332, 0.0145], ["C", 0.6632, 0.6648, 0.0143], ["C", 0.8324, 0.9998, 0.0135], ["C", 0.6653, 0.1661, 0.0134], ["C", 0.8309, 0.4973, 0.0145], ["C", 0.9965, 0.832, 0.0146], ["C", 0.999, 0.3336, 0.0152], ["Si", 0.1669, 0.6666, 0.0583], ["Si", 0.3325, 0.9997, 0.0586], ["Si", 0.1664, 0.1665, 0.0585], ["Si", 0.3329, 0.4997, 0.0584], ["Si", 0.5, 0.8328, 0.0584], ["Si", 0.4999, 0.3332, 0.0584], ["Si", 0.6658, 0.6663, 0.0583], ["Si", 0.833, 0.9997, 0.0581], ["Si", 0.6667, 0.167, 0.058], ["Si", 0.8326, 0.4991, 0.0583], ["Si", 0.9993, 0.8331, 0.0584], ["Si", 0.9997, 0.3333, 0.0587], ["C", 0.1667, 0.5, 0.0731], ["C", 0.3333, 0.8333, 0.0731], ["C", 0.1667, 1.0, 0.0731], ["C", 0.3333, 0.3333, 0.0731], ["C", 0.5, 0.6667, 0.0731], ["C", 0.5, 0.1667, 0.0731], ["C", 0.6667, 0.5, 0.0731], ["C", 0.8333, 0.8333, 0.0731], ["C", 0.6667, 1.0, 0.0731], ["C", 0.8333, 0.3333, 0.0731], ["C", 0.0, 0.6667, 0.0731], ["C", 0.0, 0.1667, 0.0731], ["Si", 0.1667, 0.5, 0.1171], ["Si", 0.3333, 0.8333, 0.1171], ["Si", 0.1667, 1.0, 0.1171], ["Si", 0.3333, 0.3333, 0.1171], ["Si", 0.5, 0.6667, 0.1171], ["Si", 0.5, 0.1667, 0.1171], ["Si", 0.6667, 0.5, 0.1171], ["Si", 0.8333, 0.8333, 0.1171], ["Si", 0.6667, 1.0, 0.1171], ["Si", 0.8333, 0.3333, 0.1171], ["Si", 0.0, 0.6667, 0.1171], ["Si", 0.0, 0.1667, 0.1171], ["C", 0.1667, 0.6667, 0.1318], ["C", 0.3333, 0.0, 0.1318], ["C", 0.1667, 0.1667, 0.1318], ["C", 0.3333, 0.5, 0.1318], ["C", 0.5, 0.8333, 0.1318], ["C", 0.5, 0.3333, 0.1318], ["C", 0.6667, 0.6667, 0.1318], ["C", 0.8333, 0.0, 0.1318], ["C", 0.6667, 0.1667, 0.1318], ["C", 0.8333, 0.5, 0.1318], ["C", 0.0, 0.8333, 0.1318], ["C", 0.0, 0.3333, 0.1318], ["Si", 0.1667, 0.6667, 0.1757], ["Si", 0.3333, 0.0, 0.1757], ["Si", 0.1667, 0.1667, 0.1757], ["Si", 0.3333, 0.5, 0.1757], ["Si", 0.5, 0.8333, 0.1757], ["Si", 0.5, 0.3333, 0.1757], ["Si", 0.6667, 0.6667, 0.1757], ["Si", 0.8333, 0.0, 0.1757], ["Si", 0.6667, 0.1667, 0.1757], ["Si", 0.8333, 0.5, 0.1757], ["Si", 0.0, 0.8333, 0.1757], ["Si", 0.0, 0.3333, 0.1757], ["C", 1.0, 0.5, 0.1902], ["C", 0.1667, 0.8333, 0.1902], ["C", 0.0, 0.0, 0.1902], ["C", 0.1667, 0.3333, 0.1902], ["C", 0.3333, 0.6667, 0.1902], ["C", 0.3333, 0.1667, 0.1902], ["C", 0.5, 0.5, 0.1902], ["C", 0.6667, 0.8333, 0.1902], ["C", 0.5, 1.0, 0.1902], ["C", 0.6667, 0.3333, 0.1902], ["C", 0.8333, 0.6667, 0.1902], ["C", 0.8333, 0.1667, 0.1902], ["Si", 1.0, 0.5, 0.2342], ["Si", 0.1667, 0.8333, 0.2342], ["Si", 0.0, 0.0, 0.2342], ["Si", 0.1667, 0.3333, 0.2342], ["Si", 0.3333, 0.6667, 0.2342], ["Si", 0.3333, 0.1667, 0.2342], ["Si", 0.5, 0.5, 0.2342], ["Si", 0.6667, 0.8333, 0.2342], ["Si", 0.5, 1.0, 0.2342], ["Si", 0.6667, 0.3333, 0.2342], ["Si", 0.8333, 0.6667, 0.2342], ["Si", 0.8333, 0.1667, 0.2342], ["C", 0.1667, 0.6667, 0.2489], ["C", 0.3333, 0.0, 0.2489], ["C", 0.1667, 0.1667, 0.2489], ["C", 0.3333, 0.5, 0.2489], ["C", 0.5, 0.8333, 0.2489], ["C", 0.5, 0.3333, 0.2489], ["C", 0.6667, 0.6667, 0.2489], ["C", 0.8333, 0.0, 0.2489], ["C", 0.6667, 0.1667, 0.2489], ["C", 0.8333, 0.5, 0.2489], ["C", 0.0, 0.8333, 0.2489], ["C", 0.0, 0.3333, 0.2489], ["H", 0.1667, 0.6667, 0.2737], ["H", 0.3333, 0.0, 0.2737], ["H", 0.1667, 0.1667, 0.2737], ["H", 0.3333, 0.5, 0.2737], ["H", 0.5, 0.8333, 0.2737], ["H", 0.5, 0.3333, 0.2737], ["H", 0.6667, 0.6667, 0.2737], ["H", 0.8333, 0.0, 0.2737], ["H", 0.6667, 0.1667, 0.2737], ["H", 0.8333, 0.5, 0.2737], ["H", 0.0, 0.8333, 0.2737], ["H", 0.0, 0.3333, 0.2737], ["La", 0.7901, 0.3257, 0.8536], ["O", 0.1807, 0.8513, 0.8392], ["Hf", 0.5363, 0.3626, 0.9253], ["O", 0.9783, 0.27, 0.8351], ["O", 0.9828, 0.483, 0.6775], ["O", 0.1629, 0.5105, 0.9032], ["Hf", 0.5551, 0.8813, 0.7061], ["O", 0.0905, 0.2063, 0.7725], ["O", 0.4961, 0.0339, 0.834], ["O", 0.955, 0.3493, 0.7379], ["O", 0.7832, 0.3027, 0.7973], ["O", 0.4521, 0.5073, 0.838], ["O", 0.712, 0.0535, 0.8706], ["O", 0.0259, 0.1981, 0.9042], ["O", 0.3316, 0.8777, 0.898], ["Hf", 0.6764, 0.5018, 0.7036], ["O", 0.0017, 0.7082, 0.8889], ["O", 0.3663, 0.7775, 0.7866], ["O", 0.5211, 0.4684, 0.7341], ["O", 0.355, 0.1755, 0.6764], ["La", 0.34, 0.093, 0.8634], ["O", 0.3289, 0.1653, 0.9614], ["O", 0.6679, 0.8374, 0.6751], ["O", 0.0084, 0.0075, 0.9611], ["O", 0.6873, 0.0831, 0.7244], ["La", 0.2179, 0.3865, 0.8583], ["O", 0.5984, 0.8161, 0.7482], ["Hf", 0.3157, 0.9782, 0.9358], ["O", 0.4051, 0.0971, 0.7551], ["O", 0.1431, 0.882, 0.734], ["Hf", 0.6301, 0.5657, 0.8616], ["O", 0.1532, 0.3259, 0.9619], ["O", 0.5962, 0.373, 0.8777], ["O", 0.6373, 0.8513, 0.8205], ["O", 0.6488, 0.333, 0.9605], ["O", 0.8236, 0.6567, 0.9629], ["Hf", 0.1722, 0.6817, 0.8826], ["O", 0.9141, 0.9207, 0.7404], ["La", 0.171, 0.6169, 0.7153], ["O", 0.6198, 0.5852, 0.9097], ["O", 0.3508, 0.6641, 0.9614], ["O", 0.9401, 0.8865, 0.8088], ["O", 0.8274, 0.6689, 0.6732], ["O", 0.2779, 0.4852, 0.7315], ["O", 0.1754, 0.3309, 0.6762], ["O", 0.2287, 0.1685, 0.7258], ["O", 0.6804, 0.347, 0.6737], ["O", 0.338, 0.3198, 0.9068], ["Hf", 0.5076, 0.671, 0.9349], ["O", 0.183, 0.1574, 0.8409], ["O", 0.8508, 0.6382, 0.7293], ["La", 0.9064, 0.7982, 0.9235], ["O", 0.0311, 0.5612, 0.8469], ["O", 0.7691, 0.5384, 0.8341], ["Hf", 0.794, 0.2844, 0.7062], ["O", 0.3542, 0.6848, 0.6771], ["La", 0.7703, 0.503, 0.7774], ["Hf", 0.3319, 0.0215, 0.7126], ["O", 0.1671, 0.0097, 0.9099], ["Hf", 0.9697, 0.2907, 0.7876], ["O", 0.481, 0.9873, 0.9627], ["Hf", 0.0036, 0.3635, 0.9319], ["La", 0.6677, 0.0735, 0.9233], ["Hf", 0.1858, 0.6764, 0.8104], ["O", 0.5375, 0.7926, 0.8978], ["Hf", 0.959, 0.7319, 0.8396], ["O", 0.8325, 0.3145, 0.9068], ["O", 0.5071, 0.4899, 0.6743], ["Hf", 0.5262, 0.8768, 0.8533], ["O", 0.8486, 0.1826, 0.9614], ["O", 0.4964, 0.0073, 0.6762], ["O", 0.8148, 0.0679, 0.7854], ["O", 0.0043, 0.4985, 0.9627], ["O", 0.155, 0.8378, 0.6772], ["O", 0.8171, 0.7772, 0.8656], ["La", 0.9046, 0.0321, 0.8478], ["La", 0.4284, 0.5881, 0.778], ["La", 0.5601, 0.0233, 0.7784], ["O", 0.4855, 0.1524, 0.9128], ["Hf", 0.1627, 0.1772, 0.9318], ["La", 0.1656, 0.0447, 0.7783], ["La", 0.997, 0.1509, 0.7179], ["O", 0.0094, 0.6759, 0.7933], ["O", 0.1564, 0.8311, 0.9622], ["O", 0.3171, 0.6899, 0.8496], ["O", 0.373, 0.8571, 0.725], ["O", 0.6678, 0.6488, 0.7859], ["O", 0.8459, 0.1732, 0.6742], ["Hf", 0.3409, 0.3678, 0.7074], ["O", 0.491, 0.4907, 0.9613], ["O", 0.9937, 0.9866, 0.6763], ["Hf", 0.974, 0.8234, 0.7063], ["O", 0.1632, 0.4869, 0.796], ["Hf", 0.7733, 0.8606, 0.7781], ["O", 0.6886, 0.3553, 0.7313], ["O", 0.6622, 0.8284, 0.9602]]}, "definitions": "The barrier for holes is the channel's valence edge less the insulator's, and that for electrons is the insulator's conduction edge less the channel's. By our own rule, the glass's valence edge passes over one filled level for every 20 anions, which in oxides usually puts it 0.2 to 0.7 eV under the highest, and with nitrogen can put it further. Its conduction edge passes over up to as many empty levels that are spread over fewer than ten atoms.", "run_times": ["r²SCAN and HSE06 on the channel's crystal (8 atoms): 8 s on 16 vCPUs (Intel Xeon).", "melt, quench and vibrations of the glass with PET-MAD, 6 runs (98 atoms): 1,473 to 1,861 s each on 4 vCPUs (AMD EPYC).", "r²SCAN relaxation of the glass in the DFT code, 6 runs (98 atoms): 194 to 507 s each on 16 vCPUs (AMD EPYC, Intel Xeon).", "levels of the glass in the DFT code, once with HSE06 and twice with dielectric-dependent PBE0, 6 runs (98 atoms): 481 to 1,260 s each on 16 vCPUs (AMD EPYC, Intel Xeon).", "melt and quench of the insulator on the channel with PET-MAD, 10 runs (264 atoms): 728 to 1,392 s each on 16 vCPUs (AMD EPYC, Intel Xeon).", "r²SCAN relaxation of the stack in the DFT code, 10 runs (360 atoms): 222 to 858 s each on 16 vCPUs (AMD EPYC, Intel Xeon)."]}